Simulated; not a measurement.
{"molecule": "MgCp(OSiMe3)", "what": "The cross section and rate for the ionisation of (cyclopentadienyl)(trimethylsiloxo)magnesium by electrons, with its polarisability, in the gas", "formula": "C8H14MgOSi", "ligands": {"Cp": "cyclopentadienyl", "OSiMe3": "trimethylsiloxo"}, "about": "Each species is calculated as one molecule in vacuum, in its lowest form found. Molecules are chosen to fill series, and some have never been made.", "series": ["The ions of MgCpX, in the gas"], "method": {"structure": "The lowest form found of the neutral, a singlet, from starts that the learned potential OrbMol-v2 proposed. It was relaxed in ωB97X-D3(BJ), in PySCF.", "cross_section": "The binary-encounter-Bethe (BEB) model of Kim and Rudd (Phys. Rev. A 50, 3954), a formula with no fitted constant, on the binding and kinetic energies of Hartree–Fock orbitals from PySCF 2.15.1. Those are in def2-TZVP. The level with the largest share (97%) of the orbital that ωB97X-D3(BJ)'s ion lacks is moved to ωB97M-V's vertical ionisation energy, as is any that lies above that, and the others keep Hartree–Fock's energies, which are often too deep. The rates depend strongly on those levels, so they're rougher than the peak. It's the total over all the ions that a collision gives, but leaves out excitation followed by autoionisation. Orbitals of like energies are listed together. Atoms beyond Ne have that basis uncontracted, and SBKJC core potentials, after Huo and Kim (Chem. Phys. Lett. 319, 576). Ionisation from those cores is left out.", "on_G₀W₀'s_levels": "The same sum, on ωB97X-D3(BJ)'s orbitals in that basis, with their binding energies from PySCF's G₀W₀ (density-fitted, by analytic continuation), and with no level moved. Each estimates a band of the photoelectron spectrum, without spin–orbit coupling, though beyond about 20 eV a real band often breaks up into satellites. Levels that DFT puts deeper than 40 eV only keep DFT's energies, and are marked so. A level's make-up is Löwdin's, in the free atoms' orbitals.", "dipole_and_polarisability": "ωB97M-V without its VV10 term, in PySCF, with all electrons in x2c-TZVPPall and diffuse functions. The polarisability is the electronic part alone, from the dipole in small static fields."}, "checks_against_measurements": ["On 13 measured peak cross sections of main-group molecules (etchants, CO2 and halides of Si, Ga, Ge and Sn), BEB on Hartree–Fock's levels is off by a mean of 1.54 Å² (20.6%), and it misses the limits that were set beforehand (20% in values, 50% in their differences, and 85% of those with the right sign). Its mean signed error is -9.8%, and its largest is 3.71 Å². Its differences between related molecules are 38% off, and 10 of the 11 that are clearly not zero have the right sign. On those 13, BEB on G₀W₀'s levels is off by 22.7%, and misses the limits too. On 7 more (alcohols, oxides of nitrogen and C2H2), which are too few to judge, the two are off by 12.5% and 20.6%, or 16.1% and 19.5% with a rough value for SiMe4.", "The rates, and the cross sections away from the peak, aren't checked.", "On 240 measured photoelectron bands up to 20 eV, of 50 small closed-shell molecules with no metal (matched in order), G₀W₀ is off by a mean of 0.24 eV (1.6%) and at most 1.0 eV, which passes the limit of 3% that was set beforehand. On 58 measured first bands of closed shells, many with heavy atoms, G₀W₀ is off by a mean of 0.15 eV (1.3%) and at most 0.5 eV, which passes the limit of 3% that was set beforehand. Radicals' aren't checked.", "On 16 measured polarisabilities (of hydrides, halides, three metallocenes and OsO4), ωB97M-V is off by a mean of 0.31 Å³ (3.6%), which passes the limit of 6% that was set beforehand, as do its trends. It had no case like this one, so this counts as unchecked."], "vertical_ionisation_energy_eV": {"ωB97M-V": 9.05, "PBE0-D3(BJ)": 8.54, "r²SCAN-D4": 8.22, "B2GP-PLYP-D3(BJ)": 9.07}, "Hartree–Fock_orbitals_[binding_eV,kinetic_eV,electrons]": [[9.2, 27.8, 4, "moved to the ionisation energy"], [10.6, 36.7, 4], [12.7, 43.9, 4], [13.5, 37.5, 2], [13.8, 26.5, 2], [14.2, 26.7, 4], [14.6, 36.6, 4], [14.8, 24.8, 6], [15.2, 22.8, 2], [15.3, 34.1, 4], [17.2, 36.6, 2], [19.5, 25.8, 2], [20.4, 35.5, 4], [24.4, 32.9, 4], [25.5, 29.9, 2], [26.4, 41.0, 4], [32.2, 37.4, 2], [33.4, 71.6, 2], [305.3, 435.9, 16], [557.2, 794.4, 2]], "BEB_cross_section_Å²": {"10 eV": 0.346, "12 eV": 1.4, "15 eV": 3.61, "20 eV": 9.45, "30 eV": 17.8, "50 eV": 24.7, "70 eV": 26.1, "100 eV": 25.3, "200 eV": 19.9, "500 eV": 11.6, "1000 eV": 7.01}, "its_peak": {"eV": 73, "Å²": 26.1}, "BEB_rate_coefficient_for_Maxwellian_electrons_m³_per_s": {"kT = 2 eV": {"value": 7.3e-16, "with_the_methods'_highest_and_lowest_ionisation_energies": [7.3e-16, 1.1e-15]}, "kT = 3 eV": {"value": 5.5e-15, "with_the_methods'_highest_and_lowest_ionisation_energies": [5.5e-15, 7e-15]}, "kT = 5 eV": {"value": 3.5e-14, "with_the_methods'_highest_and_lowest_ionisation_energies": [3.5e-14, 4e-14]}, "kT = 10 eV": {"value": 1.8e-13, "with_the_methods'_highest_and_lowest_ionisation_energies": [1.8e-13, 1.9e-13]}}, "on_G₀W₀'s_levels": {"G₀W₀_levels_[binding_eV,kinetic_eV,electrons,make-up]": [[9.2, 31.9, 4, "92% C 2p"], [9.7, 39.1, 4, "55% C 2p, 30% O 2p"], [11.4, 41.6, 4, "51% O 2p, 26% C 2p"], [12.4, 41.4, 2, "42% O 2p, 37% C 2p"], [13.1, 27.2, 2, "58% C 2p, 40% H 1s"], [13.4, 26.7, 4, "57% C 2p, 36% H 1s"], [13.4, 37.1, 4, "78% C 2p"], [13.9, 24.6, 8, "65% C 2p, 23% H 1s"], [14.0, 35.0, 4, "70% C 2p, 27% H 1s"], [15.6, 33.7, 2, "37% O 2p, 32% C 2p"], [17.8, 26.2, 2, "57% C 2p, 30% H 1s"], [18.3, 36.4, 4, "48% C 2p, 25% C 2s"], [21.6, 33.8, 4, "51% C 2s, 38% H 1s"], [22.4, 30.7, 2, "49% C 2s, 33% H 1s"], [22.8, 41.7, 4, "56% C 2s, 30% C 2p"], [27.3, 40.6, 2, "60% C 2s, 23% C 2p"], [28.0, 69.1, 2, "73% O 2s"], [279.3, 435.5, 16, "99% C 1s", "DFT's"], [520.9, 793.9, 2, "100% O 1s", "DFT's"]], "BEB_cross_section_Å²": {"10 eV": 0.341, "12 eV": 1.61, "15 eV": 4.82, "20 eV": 11.5, "30 eV": 20.9, "50 eV": 28.1, "70 eV": 29.3, "100 eV": 28.2, "200 eV": 22.0, "500 eV": 12.8, "1000 eV": 7.69}, "its_peak": {"eV": 70, "Å²": 29.3}, "BEB_rate_coefficient_for_Maxwellian_electrons_m³_per_s": {"kT = 2 eV": 8.8e-16, "kT = 3 eV": 6.7e-15, "kT = 5 eV": 4.2e-14, "kT = 10 eV": 2.1e-13}, "agreement": "Its first level, at 9.16 eV, is 1% above ωB97M-V's vertical ionisation energy. Its peak is 12% above that on Hartree–Fock's levels, and its rate at kT = 3 eV is 22% above theirs."}, "in_ωB97M-V": {"dipole_moment_D": 2.24, "mean_polarisability_Å³": 20.3}, "atoms_in_ωB97X-D3(BJ)_Å": "Mg 0.000 0.000 0.000; C -1.835 1.198 0.697; C -0.676 1.992 0.927; C -0.078 2.273 -0.334; C -0.867 1.653 -1.343; C -1.953 0.988 -0.706; H -2.526 0.836 1.460; H -0.323 2.346 1.897; H 0.813 2.880 -0.500; H -0.687 1.701 -2.418; H -2.750 0.437 -1.207; C 3.674 -2.476 -0.121; Si 1.871 -2.838 0.253; C 1.254 -4.125 -0.965; C 1.752 -3.549 1.986; O 0.990 -1.486 0.138; H 3.791 -2.072 -1.140; H 4.289 -3.388 -0.047; H 4.083 -1.735 0.585; H 1.324 -3.754 -2.000; H 1.845 -5.054 -0.899; H 0.200 -4.381 -0.768; H 0.707 -3.793 2.241; H 2.347 -4.472 2.082; H 2.122 -2.829 2.734", "run_times": ["ωB97X-D3(BJ) relaxations of a neutral species, with its vibrations, and its single points in four functionals and with spin–orbit coupling, and its ions at that structure, its Hartree–Fock orbitals and its dipole in small fields, in PySCF (25 atoms): 1,138 s on 16 vCPUs (AMD EPYC).", "ωB97X-D3(BJ) single points of a neutral and its cation, with the neutral's Hartree–Fock orbitals and G0W0 levels, in PySCF (25 atoms): 208 s on 16 vCPUs (AMD EPYC)."]}